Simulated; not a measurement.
{"molecule": "ReBr2", "what": "How rhenium dibromide ionises, takes up an electron and breaks into ions, in the gas", "formula": "Br2Re", "about": "Each species is calculated as one molecule in vacuum, in its lowest form found. Molecules are chosen to fill series, and some have never been made.", "series": ["The ions of MBr2, in the gas", "The ions of ReX2, in the gas", "The ions of ReBrₙ, in the gas", "Ions by the loss of Br from MBr2, in the gas", "Ions by the loss of X from ReX2, in the gas", "Ions by the loss of Br from ReBrₙ, in the gas"], "method": {"program": "PySCF 2.15.1, with density fitting. Our own code converges most of its orbitals, by direct minimisation, moves the atoms, and does some of its sums in a faster order.", "structures": "Relaxed in ωB97X-D3(BJ) and def2-TZVP (def2-SVP on C and H past 12 atoms), with core potentials beyond Kr, and with diffuse s and p functions for an anion. Differences of its forces gave the harmonic vibrations. Hirshfeld's charges and spins rest on spherical, spin-restricted Hartree–Fock atoms in their ground configurations, with fractional fillings.", "search": "A neutral's shapes, conformers and spins were searched with the learned potential OrbMol-v2, and then with DFT. Each ion was relaxed in its likely spins, first in def2-SVP, from the neutral's structure, from forms that the potential proposed and, with up to 8 atoms, from stretched and bent ones. It's the lowest form that any start reached, even if its bonds changed. Other isomers weren't searched for, and may lie lower.", "energies": "Differences of single points on those structures, with all electrons and scalar relativity (X2C), in x2c-TZVPPall with diffuse s, p and d functions (on H, x2c-TZVPall with a diffuse s). Each electronic state is the lowest found in ωB97X-D3(BJ), and the other methods start from it. Open shells are unrestricted, and so is a singlet where that was found to lower it. The main method is ωB97M-V, whose VV10 term is added after convergence, and B2GP-PLYP is a double hybrid. Each species has the spin that is lowest in ωB97M-V, unless all three other functionals put another lower. PBE0, and r²SCAN more so, tend to spread a hole or an extra electron too widely, which makes such ions too stable. An anion counts only if it holds its electron, in ωB97M-V and at its own structure, since the energy of one that doesn't depends on the basis.", "CCSD(T)": "On BHandHLYP's determinant of the same state, in x2c-QZVPPall with diffuse s to f functions (on H, x2c-TZVPPall with diffuse s and p). The empty orbitals are cut to the natural ones with fillings over about 10⁻⁴, and MP2 adds the rest. The valence is correlated, with the outer core of groups 1 to 12 and the filled d shell of groups 13 and 14. It isn't extrapolated to a complete basis.", "shared_terms": "Every method's value includes the same spin–orbit shift, from two-component X2C with Boettger's screening, in a split-valence basis, with 30% exact and 70% non-collinear Slater exchange, whose spin part is scaled where a transition metal's spin would otherwise change. In tests that scaling itself lowered a state by up to 0.14 eV (2% of an ionisation energy), and which states had it isn't recorded. The shift can also miss much of a degenerate level's lowering, which matters most in small radicals of heavy metals. Adiabatic values and thresholds are for 0 K, with the same unscaled zero-point energies. Vertical ones have none. An affinity is positive where the anion lies below the neutral.", "neutrals_whose_search_was_refined_in_PBE0-D3(BJ)_in_dft": ["ReBr2", "ReBr"]}, "checks_against_measurements": ["On 24 measured vertical ionisation energies of transition metals' compounds (d⁰ and d¹⁰ halides and oxides, metallocenes and two carbonyls), ωB97M-V is off by a mean of 0.22 eV (2.3%), which passes the limit of 5% that was set beforehand, as do its trends. It had no case like this one, so this counts as unchecked.", "On 23 measured adiabatic ionisation energies of transition metals' compounds (small oxides, carbonyls, Cp compounds and three monofluorides), ωB97M-V is off by a mean of 0.22 eV (2.9%), which passes the limit of 5% that was set beforehand, as do its trends. It had no case like this one, so this counts as unchecked.", "On 36 measured adiabatic electron affinities of transition metals' compounds (mostly oxides and carbonyls, with only two halides), ωB97M-V is off by a mean of 0.20 eV (9.8%), which passes the limit of 12% that was set beforehand, as do its trends. It had no case like this one, so this counts as unchecked.", "On 14 measured vertical detachment energies (two thirds of them of metal halides' closed-shell anions), ωB97M-V is off by a mean of 0.13 eV (2.7%), but that is too few to judge. It gave no value for 1 more. Its mean signed error is -2.0%, and its largest is 0.22 eV. Its differences between related molecules are 17% off, and 5 of the 5 that are clearly not zero have the right sign. The other methods' mean errors are PBE0-D3(BJ) 11.1% on 14, r²SCAN-D4 15.0% on 14, B2GP-PLYP-D3(BJ) 5.4% on 14, CCSD(T) 1.2% on 14.", "On 16 measured thresholds of dissociative ionisation (of halomethanes, three hydrides and three carbonyls), ωB97M-V is off by a mean of 0.25 eV (2.1%), which passes the limit of 3% that was set beforehand, as do its trends. It had no case like this one, so this counts as unchecked.", "Vertical affinities and the other thresholds have no check of their own."], "check_of_the_search": "120 of these molecules, of up to 25 atoms, were drawn at random and calculated again from other starts, with twice the search. Of 63 main-group ones, 59 kept their ionisation energies and adiabatic affinity within 0.05 eV (about 0.5% of an ionisation energy), and in 1 a value changed by over 0.2 eV or only one search found the ion. Of 57 with a transition metal, 54 kept their ionisation energies and adiabatic affinity within 0.05 eV (about 0.5% of an ionisation energy), and in none a value changed by over 0.2 eV or only one search found the ion.", "check_in_a_second_code": "Psi4 1.11 repeated ωB97M-V's single points for 56 small molecules drawn at random, from its own first guess and with no search for the electronic state. Of 99 adiabatic ionisation energies and affinities, 88 agree within 0.02 eV (about 0.2% of an ionisation energy, or 1% of an affinity), and 9 differ by over 0.1 eV. In 8 of those Psi4's total energies are the higher, as they would be if it stopped in a higher state. The median difference is 0.3 meV. ", "doubts": ["Some of these results are doubtful; see the notes after them."], "ionisation": {"vertical_ionisation_energy": {"eV": {"ωB97M-V": 9.19, "PBE0-D3(BJ)": 8.97, "r²SCAN-D4": 8.79, "B2GP-PLYP-D3(BJ)": 9.0, "CCSD(T)": 9.05}, "agreement": "They agree on its sign, and span 0.40 eV (4% of ωB97M-V's).", "of_which_eV": {"spin–orbit": -0.15}}, "adiabatic_ionisation_energy": {"eV": {"ωB97M-V": 8.73, "PBE0-D3(BJ)": 8.62, "r²SCAN-D4": 8.48, "B2GP-PLYP-D3(BJ)": 8.57, "CCSD(T)": 8.79}, "agreement": "They agree on its sign, and span 0.31 eV (4% of ωB97M-V's).", "of_which_eV": {"zero-point": 0.01, "spin–orbit": -0.08}}, "the_ion's_relaxation_from_the_neutral's_structure_in_ωB97M-V_eV": -0.53, "the_orbital_that_is_emptied_in_ωB97M-V": {"percent_on": {"Br 4p": 56, "Re 5d": 43}, "rms_radius_Å": 2.2, "without_that_electron_it_is_a": "quintet"}}, "attachment": {"vertical_electron_affinity": {"eV": {"ωB97M-V": 2.47, "PBE0-D3(BJ)": 2.09, "r²SCAN-D4": 1.96, "B2GP-PLYP-D3(BJ)": 2.34, "CCSD(T)": 2.28}, "agreement": "They agree on its sign, and span 0.51 eV (21% of ωB97M-V's).", "of_which_eV": {"spin–orbit": 0.01}}, "adiabatic_electron_affinity": {"eV": {"ωB97M-V": 2.49, "PBE0-D3(BJ)": 2.09, "r²SCAN-D4": 1.97, "B2GP-PLYP-D3(BJ)": 2.35, "CCSD(T)": 2.3}, "agreement": "They agree on its sign, and span 0.52 eV (21% of ωB97M-V's).", "of_which_eV": {"zero-point": 0.0, "spin–orbit": 0.01}}, "anion's_vertical_detachment_energy": {"eV": {"ωB97M-V": 2.51, "PBE0-D3(BJ)": 2.12, "r²SCAN-D4": 2.0, "B2GP-PLYP-D3(BJ)": 2.37, "CCSD(T)": 2.31}, "agreement": "They agree on its sign, and span 0.51 eV (20% of ωB97M-V's).", "of_which_eV": {"spin–orbit": 0.01}}, "the_ion's_relaxation_from_the_neutral's_structure_in_ωB97M-V_eV": -0.02, "the_extra_electron's_orbital_in_the_relaxed_anion_in_ωB97M-V": {"percent_on": {"Re 6s": 52, "Re 5d": 46}, "rms_radius_Å": 1.8, "without_that_electron_it_is_a": "sextet"}}, "breaking": {"a_threshold_is": "The least energy that an electron has to bring, for two parts at rest in their lowest forms. An ion can appear later than that, since no barrier or rate of breaking is calculated, and attachment happens only at the molecule's resonances, which aren't calculated either. A negative threshold means that the step gives out energy. To break a bond into neutrals or an ion pair, an electron usually has to excite the molecule first, which can take several eV more than the energy given. Only the breaks that are listed were calculated, and another, such as one within a ligand or the loss of H2 or HX, may need less.", "breaks": [{"parts": [{"species": "ReBr", "name": "rhenium monobromide", "spins": {"ReBr": "septet", "ReBr⁺": "sextet", "ReBr⁻": "sextet"}, "in_ωB97M-V_eV": {"adiabatic ionisation energy": 7.62, "adiabatic electron affinity": 2.05}}, {"species": "Br", "name": "bromine atom", "spins": {"Br": "doublet", "Br⁺": "triplet", "Br⁻": "singlet"}, "in_ωB97M-V_eV": {"adiabatic ionisation energy": 11.71, "adiabatic electron affinity": 3.23}}], "thresholds": [{"bond dissociation energy at 0 K": "ReBr2 → ReBr + Br", "eV": {"ωB97M-V": 4.03, "PBE0-D3(BJ)": 4.12, "r²SCAN-D4": 4.16, "B2GP-PLYP-D3(BJ)": 4.17, "CCSD(T)": 3.96}, "agreement": "They agree on its sign, and span 0.21 eV (5% of ωB97M-V's).", "of_which_eV": {"zero-point": -0.02, "spin–orbit": -0.12}}, {"dissociative ionisation": "e⁻ + ReBr2 → ReBr⁺ + Br + 2 e⁻", "eV": {"ωB97M-V": 11.65, "PBE0-D3(BJ)": 11.71, "r²SCAN-D4": 11.77, "B2GP-PLYP-D3(BJ)": 11.71, "CCSD(T)": 11.66}, "agreement": "They agree on its sign, and span 0.12 eV (1% of ωB97M-V's).", "of_which_eV": {"zero-point": -0.02, "spin–orbit": -0.13}, "dissociation_energy_of_ReBr2⁺_into_these_in_ωB97M-V_eV": 2.92}, {"dissociative ionisation": "e⁻ + ReBr2 → ReBr + Br⁺ + 2 e⁻", "eV": {"ωB97M-V": 15.74, "PBE0-D3(BJ)": 15.87, "r²SCAN-D4": 15.97, "B2GP-PLYP-D3(BJ)": 15.84, "CCSD(T)": 15.63}, "agreement": "They agree on its sign, and span 0.34 eV (2% of ωB97M-V's).", "of_which_eV": {"zero-point": -0.02, "spin–orbit": -0.17}, "dissociation_energy_of_ReBr2⁺_into_these_in_ωB97M-V_eV": 7.0}, {"dissociative attachment": "e⁻ + ReBr2 → ReBr⁻ + Br", "eV": {"ωB97M-V": 1.97, "PBE0-D3(BJ)": 2.43, "r²SCAN-D4": 2.55, "B2GP-PLYP-D3(BJ)": 2.23, "CCSD(T)": 2.04}, "agreement": "They agree on its sign, and span 0.58 eV (29% of ωB97M-V's).", "of_which_eV": {"zero-point": -0.03, "spin–orbit": -0.12}, "dissociation_energy_of_ReBr2⁻_into_these_in_ωB97M-V_eV": 4.46}, {"dissociative attachment": "e⁻ + ReBr2 → ReBr + Br⁻", "eV": {"ωB97M-V": 0.8, "PBE0-D3(BJ)": 0.86, "r²SCAN-D4": 0.83, "B2GP-PLYP-D3(BJ)": 0.93, "CCSD(T)": 0.7}, "agreement": "They agree on its sign, and span 0.23 eV (29% of ωB97M-V's).", "of_which_eV": {"zero-point": -0.02, "spin–orbit": 0.04}, "dissociation_energy_of_ReBr2⁻_into_these_in_ωB97M-V_eV": 3.29}, {"ion pair": "e⁻ + ReBr2 → ReBr⁺ + Br⁻ + e⁻", "eV": {"ωB97M-V": 8.42, "PBE0-D3(BJ)": 8.45, "r²SCAN-D4": 8.44, "B2GP-PLYP-D3(BJ)": 8.47, "CCSD(T)": 8.4}, "agreement": "They agree on its sign, and span 0.07 eV (1% of ωB97M-V's).", "of_which_eV": {"zero-point": -0.02, "spin–orbit": 0.02}}]}], "notes": ["In ωB97M-V the lowest dissociative ionisation here is e⁻ + ReBr2 → ReBr⁺ + Br + 2 e⁻, at 11.65 eV. It's the lowest in the other methods too.", "In ωB97M-V the lowest dissociative attachment here is e⁻ + ReBr2 → ReBr + Br⁻, at 0.80 eV. It's the lowest in the other methods too."]}, "structures": [{"species": "ReBr2", "spin": "sextet", "⟨S²⟩_in_ωB97M-V": 8.76, "in_ωB97X-D3(BJ)": {"parts": [{"part": "Re", "count": 1, "Hirshfeld_charge_e": 0.43, "Hirshfeld_spin": 4.54}, {"part": "Br", "count": 2, "distances_Å": {"Re–Br": 2.42}, "Hirshfeld_charge_e": -0.21, "Hirshfeld_spin": 0.23}], "angles_degrees": {"Br–Re–Br": [180]}, "zero_point_energy_eV": 0.038, "harmonic_wavenumbers_cm⁻¹": "40 41 237 292", "atoms_Å": "Re 0.000 0.000 0.000; Br -1.255 -2.023 -0.435; Br 1.255 2.023 0.435"}}, {"species": "ReBr2⁺", "spin": "quintet", "⟨S²⟩_in_ωB97M-V": 6.03, "spins_relaxed": ["singlet", "triplet", "quintet", "septet"], "starts_relaxed": {"by the learned potential": 52, "by DFT": 15}, "in_ωB97X-D3(BJ)": {"parts": [{"part": "Re", "count": 1, "Hirshfeld_charge_e": 0.72, "Hirshfeld_spin": 3.54}, {"part": "Br", "count": 2, "distances_Å": {"Re–Br": 2.294}, "Hirshfeld_charge_e": 0.14, "Hirshfeld_spin": 0.23}], "angles_degrees": {"Br–Re–Br": [118]}, "zero_point_energy_eV": 0.044, "harmonic_wavenumbers_cm⁻¹": "60 314 342", "atoms_Å": "Re 0.000 0.000 0.000; Br -1.281 -1.721 0.812; Br 0.789 1.544 1.502"}}, {"species": "ReBr2⁻", "spin": "quintet", "⟨S²⟩_in_ωB97M-V": 6.03, "spins_relaxed": ["singlet", "triplet", "quintet", "septet"], "starts_relaxed": {"by the learned potential": 64, "by DFT": 12}, "in_ωB97X-D3(BJ)": {"parts": [{"part": "Re", "count": 1, "Hirshfeld_charge_e": -0.21, "Hirshfeld_spin": 3.69}, {"part": "Br", "count": 2, "distances_Å": {"Re–Br": 2.455}, "Hirshfeld_charge_e": -0.39, "Hirshfeld_spin": 0.15}], "angles_degrees": {"Br–Re–Br": [180]}, "zero_point_energy_eV": 0.036, "harmonic_wavenumbers_cm⁻¹": "60 61 209 250", "atoms_Å": "Re 0.000 0.000 0.000; Br -1.285 -2.044 -0.442; Br 1.273 2.053 0.441"}}], "notes_on_the_results": {"doubts": ["The methods disagree on the spin of ReBr: the quintet is lower in ωB97M-V, by up to 0.07 eV. The relaxed ReBr is taken as the septet in every method."]}, "run_times": ["ωB97X-D3(BJ) relaxations of a neutral species, with its vibrations, and its single points in four functionals and with spin–orbit coupling, and its ions at that structure, its Hartree–Fock orbitals and its dipole in small fields, in PySCF, 3 runs (1 to 3 atoms): 18 to 887 s each on 4 vCPUs (AMD EPYC).", "CCSD(T) in a quadruple-zeta basis, in PySCF, 9 runs (2 to 3 atoms): 111 to 513 s each on 8 vCPUs (AMD EPYC).", "search over the ions' shapes, conformers and spins, with the learned potential OrbMol-v2 (3 atoms): 27 s on 4 vCPUs (AMD EPYC).", "ωB97X-D3(BJ) relaxations of a cation, with its vibrations, and its single points in four functionals and with spin–orbit coupling, in PySCF, 3 runs (1 to 3 atoms): 17 to 1,205 s each on 4 vCPUs (AMD EPYC).", "ωB97X-D3(BJ) relaxations of an anion, with its vibrations, and its single points in four functionals and with spin–orbit coupling, in PySCF, 3 runs (1 to 3 atoms): 22 to 650 s each on 4 vCPUs (AMD EPYC).", "CCSD(T) in a quadruple-zeta basis, in PySCF, 3 runs (1 atoms): 13 to 16 s each on 4 vCPUs (AMD EPYC)."]}